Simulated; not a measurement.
{"formula": "Eu3(BO3)2", "space_group": "C2/c", "property": "lattice thermal conductivity", "of": {"temperature_K": 600}, "method": {"name": "the phonons' Boltzmann equation with three-phonon, four-phonon and isotope scattering but none by spins, and wave-like tunnelling between branches, on forces from r²SCAN", "program": "The DFT code, phono3py 4.13 and FourPhonon 1.3, with our own scripts for the force constants", "known_error": "In our test of r²SCAN near 300 K on 7 crystals with such strongly damped phonons, it was typically a factor of 1.4 from the measured value, and mostly too low. None of those was a metal or a magnet, or held hydrogen."}, "notes": ["The conductivity is a mean over directions, for the perfect lattice as it is at 0 K, whether or not that survives to this temperature.", "The force constants were fitted to the forces in 36 randomly displaced supercells, with Born charges found by perturbation theory with PBEsol+U, on the crystal as relaxed in that, with a U of 8.8 eV on Eu.", "The forces are those of the ferromagnetic state that was calculated, at 0 K. Heat that the spins carry is left out, and so is their scattering of phonons. That scattering would lower the lattice's part, above all where the spins are disordered. In our test at 300 K, MnF₂, MnO and MnTe, and NiO and Fe₂O₃ with a U, came out at 0.7 to 1.4 times their measured conductivities, but Cr₂O₃ at 3.4 times.", "The strongest bonds set the cubic forces' share, which says little of a loosely held atom.", "The carriers' medians are weighted by the heat that each mode carries, and that of the free path needn't be the product of the other two. These medians follow whichever modes still carry the heat, so more scattering can raise them.", "Branches are counted from the lowest at each wavevector.", "The phonons' mesh has 250 wavevectors, and a listed mode's share of the heat is that of all its equivalent wavevectors together. The modes nearest Γ also stand for the longer waves that the mesh misses, so their shares, and those of the lowest frequencies, depend on the mesh. The four-phonon rates are sampled at random, so the lifetime and share of a mode that is scattered mostly that way can be far off.", "Tunnelling between branches is in the conductivity, and is left out of the shares of the heat and of the medians.", "An element's sites are numbered in the order in which the structure lists them.", "The heat capacity and the diffusivity too are the vibrations' alone.", "Wavevectors q are in the reciprocal axes of the conventional cell.", "The remaining notes are on the crystal's structure and ground state.", "r²SCAN can make the volume of a compound of divalent Eu 5% too small.", "r²SCAN puts europium's filled 4f states too high, so the real gap may be much wider than r²SCAN's.", "r²SCAN can choose the wrong magnetic order, or give one to a crystal that really has none."], "caution": "Some of these results are doubtful; see the notes after them.", "structure": {"cell": {"a": 9.663, "b": 9.057, "c": 6.851, "beta": 99.03}, "sites": [["Eu", "4e", 0, 0.1155, 0.25], ["Eu", "8f", 0.187, 0.4381, 0.0669], ["B", "8f", 0.1375, 0.2432, 0.6261], ["O", "8f", 0.0461, 0.3267, 0.4952], ["O", "8f", 0.1374, 0.0905, 0.6127], ["O", "8f", 0.2353, 0.3124, 0.7663]], "relaxed_in": "r²SCAN", "starting_structure": "a measured one from the Crystallography Open Database"}, "values": {"conductivity_W_per_m_K": 1.5, "conductivity_by_axis_W_per_m_K": {"a": 1.5, "b": 1.5, "c": 1.4}, "principal_conductivities_W_per_m_K": [1.3, 1.5, 1.6], "isotopically_pure_conductivity_W_per_m_K": 1.5, "conductivity_in_100_nm_grains_W_per_m_K": 1.3, "conductivity_by_axis_within_one_100_nm_grain_W_per_m_K": {"a": 1.3, "b": 1.4, "c": 1.2}, "frequency_below_which_heat_is_carried_in_100_nm_grains_cm-1": {"50%": 50, "90%": 139}, "percent_of_heat_by_the_lowest_three_branches_in_100_nm_grains": 67, "lattice_thermal_diffusivity_mm2_per_s": 0.55, "isochoric_heat_capacity_MJ_per_m3_K": 2.7, "heat_carriers": {"median_free_path_nm": 12, "median_speed_km_per_s": 2.1, "median_lifetime_ps": 4.7, "percent_of_heat_capacity_that_carries_half_the_heat": 0.66}, "frequency_below_which_heat_is_carried_cm-1": {"50%": 45, "90%": 126}, "percent_of_heat_by_frequency_cm-1": {"0 to 50": 56, "50 to 100": 29, "100 to 150": 7, "150 to 200": 1, "200 to 250": 1, "250 to 300": 1, "over 300": 4}, "percent_of_heat_by_branch": {"1": 27, "2": 23, "3": 21, "4": 4, "5": 3, "6": 2, "7 to 66": 20}, "modes_that_carry_the_most_heat": [{"branch": 3, "at": "q = (1/5, 0, 0)", "equivalent_wavevectors": 2, "frequency_cm-1": 32, "speed_km_per_s": 4.7, "lifetime_ps": 12, "percent_of_heat": 4.0}, {"branch": 3, "at": "q = (0, 1/5, 0)", "equivalent_wavevectors": 2, "frequency_cm-1": 41, "speed_km_per_s": 5.4, "lifetime_ps": 7.1, "percent_of_heat": 3.5}, {"branch": 3, "at": "q = (1/5, 1/5, 0)", "equivalent_wavevectors": 4, "frequency_cm-1": 51, "speed_km_per_s": 4.7, "lifetime_ps": 4.9, "percent_of_heat": 3.2}, {"branch": 2, "at": "q = (1/5, 0, 0)", "equivalent_wavevectors": 2, "frequency_cm-1": 17, "speed_km_per_s": 2.4, "lifetime_ps": 33, "percent_of_heat": 3.0}, {"branch": 3, "at": "q = (0, 0, 1/5)", "equivalent_wavevectors": 2, "frequency_cm-1": 45, "speed_km_per_s": 4.6, "lifetime_ps": 4.8, "percent_of_heat": 2.4}, {"branch": 1, "at": "q = (1/5, 0, 0)", "equivalent_wavevectors": 2, "frequency_cm-1": 15, "speed_km_per_s": 2.2, "lifetime_ps": 34, "percent_of_heat": 2.4}, {"branch": 2, "at": "q = (0, 1/5, 0)", "equivalent_wavevectors": 2, "frequency_cm-1": 20, "speed_km_per_s": 2.5, "lifetime_ps": 18, "percent_of_heat": 2.0}, {"branch": 1, "at": "q = (0, 0, 1/5)", "equivalent_wavevectors": 2, "frequency_cm-1": 20, "speed_km_per_s": 2.1, "lifetime_ps": 19, "percent_of_heat": 2.0}], "heat_capacity_weighted_anharmonic_linewidth_percent_of_frequency": 5.1, "cubic_forces_at_classical_thermal_displacements_percent_of_harmonic": 21, "four_phonon_percent_of_heat_carrying_phonons_scattering": 17, "tunnelling_percent_of_conductivity": 25}, "ground_state": {"method": "r²SCAN", "program": "dft", "energy_above_hull_meV_per_atom": 4, "magnetic_order": "ferromagnetic"}, "notes_on_the_results": {"notes": ["The direction of the lowest principal value lies 29° from c.", "The conductivity would be 18% higher without four-phonon scattering, and unchanged in the relaxation-time approximation.", "Our own correction for the longest sound waves, which phono3py's mesh samples poorly, gives 13% of the conductivity.", "The grains' walls are taken to scatter every phonon. The conductivity in grains includes 0.37 W/(m K) of tunnelling, which was calculated again with the walls' scattering added to the modes' widths. The values by axis within one grain include tunnelling.", "Tunnelling isn't calculated again for the mean values without four-phonon scattering and with one isotope of each element, but is held at 0.37 W/(m K).", "By the fitted force constants, the lowest optical mode at Γ is 53 cm⁻¹, with 86% of its kinetic energy on Eu (70% on Eu2 and 15% on Eu1) and 13% on O; and the lowest mode of the waves that double the cell, at q = (1/2, 1/2, 0), is 44 cm⁻¹, moving the atoms mostly along c, with 84% of its kinetic energy on Eu (53% on Eu2 and 31% on Eu1) and 14% on O. A mode can be low because its atoms are heavy, so these shares needn't show which atom is held most loosely.", "At 600 K its phonons are strongly damped. Heat then also shifts their frequencies, which is left out, and can change the value by a third or more.", "A separate calculation of its harmonic spectrum, by frozen waves, found no imaginary mode at its own wavevectors.", "The remaining notes are on the crystal's structure and ground state.", "The crystal's relaxation began in space group R-3c with 22 atoms in the primitive cell, and didn't keep that symmetry.", "Going by its formulas, the lowest mixture of competing phases holds more trivalent Eu than the crystal does. r²SCAN binds that ion too weakly, and so puts the crystal too low against that mixture."]}, "run_times": {"this_property": ["Drawing of randomly displaced supercells: 4 s on 4 vCPUs (AMD EPYC).", "r²SCAN single point, 40 runs (spin-polarised): from 71 s (132 atoms, 4 k-points) to 9.1 min (220 atoms, 9 k-points) on 16 vCPUs (AMD EPYC), summing to 1.8 h.", "PBEsol+U single point, 3 runs (spin-polarised): from 15 s (44 atoms, 20 k-points) to 32 s (44 atoms, 72 k-points) on 16 vCPUs (AMD EPYC), summing to 63 s.", "PBEsol+U relaxation (44 atoms, 20 k-points, spin-polarised, 6 steps): 36 s on 16 vCPUs (AMD EPYC).", "PBEsol+U single point with band energies, 2 runs (22 atoms, 147 k-points, spin-polarised): 14 s (bands at 5 k-points) and 31 s (bands at 77 k-points) on 16 vCPUs (AMD EPYC).", "PBEsol+U DFPT permittivity and Born charges with their ground state (22 atoms, 48 k-points, further k-points of its own for the field's response, spin-polarised): 75 s on 16 vCPUs (AMD EPYC).", "phono3py and FourPhonon, phonon Boltzmann transport with three-phonon scattering and randomly sampled four-phonon processes, after a fit of force constants to given forces (22 atoms, 250 three-phonon q-points): 6.0 min on 16 vCPUs (AMD EPYC).", "Together these used 32 vCPU-hours."]}}